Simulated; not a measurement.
{"formula": "BaLaZnRuO6", "space_group": "P1", "property": "effective masses", "method": {"name": "r²SCAN without spin–orbit coupling or phonons, as the bare bands' conductivity masses, averaged over each edge's carriers at 300 K", "program": "The DFT code and BoltzTraP2 26.3.1", "known_error": "We have no test on magnets or on bands as narrow as its electrons' and holes', whose masses depend strongly on the functional, and whose real carriers often hop as small polarons."}, "notes": ["A carrier's mass is the harmonic mean over directions.", "The distance to the next band is the least at one k-point, among the states within 0.1 eV of the edge.", "The moments are held in their order, which a real crystal may have lost at 300 K. Another order, even of nearly the same energy, can halve or double a heavy mass.", "The remaining notes are on the crystal's structure and ground state.", "r²SCAN can choose the wrong magnetic order, or give one to a crystal that really has none."], "caution": "Some of these results are doubtful; see the notes after them.", "structure": {"cell": {"a": 5.619, "b": 5.652, "c": 5.682, "alpha": 91.15, "beta": 119.58, "gamma": 119.59}, "sites": [["Ba", "1a", 0, 0, 0], ["La", "1a", 0.9838, 0.493, 0.4916], ["Zn", "1a", 0.4989, 0.2512, 0.7504], ["Ru", "1a", 0.5035, 0.7524, 0.252], ["O", "1a", 0.0211, 0.536, 0.0694], ["O", "1a", 0.4109, 0.4955, 0.9315], ["O", "1a", 0.5189, 0.4965, 0.4791], ["O", "1a", 0.5822, 1.0333, 0.5331], ["O", "1a", 0.5234, 0.0243, 0.0406], ["O", "1a", 0.9887, 0.9355, 0.4646]], "relaxed_in": "r²SCAN", "starting_structure": "a calculated one from the Materials Project"}, "values": {"electron_mass_mₑ": 4.5, "electron_masses_by_direction_mₑ": {"at 14° from c": 2.8, "at 13° from b": 3.8, "at 2° from the normal to the bc plane": 23}, "electron_density_of_states_mass_mₑ": 4.3, "effective_density_of_conduction_states_at_300_K_per_cm3": 2.3e+20, "distance_to_the_next_conduction_band_of_its_spin_eV": 0.09, "hole_mass_mₑ": 6.2, "hole_masses_by_direction_mₑ": {"at 17° from b": 3.7, "at 18° from c": 5.5, "at 2° from the normal to the bc plane": 33}, "hole_density_of_states_mass_mₑ": 6.8, "effective_density_of_valence_states_at_300_K_per_cm3": 4.5e+20, "distance_to_the_next_valence_band_of_its_spin_eV": 0.01}, "ground_state": {"method": "r²SCAN", "program": "dft", "energy_above_hull_meV_per_atom": 20, "magnetic_order": "antiferromagnetic"}, "notes_on_the_results": {"notes": ["The gap of these bands, 1.37 eV, is well under HSE06's, 2.65, so their edges may be other states than the real ones, or have other shapes.", "The magnetic cell is twice as large as the crystal's primitive cell. That folds the bands, so the next band can be the same one, brought from another wavevector.", "The remaining notes are on the crystal's structure and ground state.", "Without a U, the gap in r²SCAN of a compound with moments on an open d shell can be several times too narrow.", "The ground state leaves out spin–orbit coupling, which is strong on Ru, and can change or remove the moments, and with them the order and any gap."]}, "run_times": {"this_property": ["r²SCAN single point with band energies, 5 runs (20 atoms, 196 k-points, spin-polarised): from 68 s (bands at 110 k-points) to 2.8 min (bands at 304 k-points) on 16 vCPUs (AMD EPYC), summing to 10 min.", "BoltzTraP2, band interpolation and Boltzmann transport (20 atoms, 12 bands, 470 irreducible k-points): 11 s on 4 vCPUs (AMD EPYC).", "Together these used 2.7 vCPU-hours."]}}